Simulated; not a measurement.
{"formula": "CsYHgSe3", "space_group": "Cmcm", "property": "relaxed structure and ground state", "method": {"name": "PBE+D3", "program": "dft", "in_general": "The crystal is relaxed with density functional theory in a plane-wave PAW code, using PBE+D3, with spin. That is PBE, a GGA functional, with the D3(BJ) correction for dispersion forces. DFT starts from a learned potential's guess (PET-MAD or PET-OMat) where that lies near the starting structure, and from the starting structure too where the guess goes far. A few collinear magnetic orders are tried wherever a moment survives, and the relaxation keeps the starting symmetry unless such an order lowers it. All this is at 0 K, for perfectly ordered crystals, without zero-point energy, spin–orbit coupling or a Hubbard U."}, "structure": {"cell": {"a": 4.222, "b": 15.906, "c": 10.991}, "sites": [["Cs", "4c", 0, 0.255, 0.25], ["Y", "4a", 0, 0, 0], ["Hg", "4c", 0, 0.5467, 0.25], ["Se", "4c", 0, 0.9376, 0.25], ["Se", "8f", 0, 0.3779, 0.5391]], "relaxed_in": "PBE+D3", "starting_structure": "a measured one from the Crystallography Open Database", "before_relaxation": {"space_group": "Cmcm", "cell": {"a": 4.223, "b": 15.839, "c": 10.997}, "sites": [["Cs", "4c", 0, 0.2563, 0.25], ["Y", "4a", 0, 0, 0], ["Hg", "4c", 0, 0.5472, 0.25], ["Se", "4c", 0, 0.9399, 0.25], ["Se", "8f", 0, 0.3784, 0.5416]]}}, "values": {"volume_Å3_per_atom": 30.76, "density_g_per_cm3": 5.93, "formation_energy_eV_per_atom": -1.262, "band_gap_eV": 1.43, "least_direct_gap_eV": 1.43, "magnetic_order": "none"}, "measured": ["Measured at 153 K: a = 4.223 Å, b = 15.839 Å and c = 10.997 Å (Mitchell et al., Inorganic Chemistry, 2003; COD 4313795). The relaxed volume is 0.3% larger. In the measured cell, the relaxed fractional coordinates put every atom within 0.04 Å of its measured place."], "notes_on_the_results": {"notes": ["Relaxed CsYHgSe₃: space group Cmcm, 12 atoms in the primitive cell, 30.76 Å³ per atom, 5.93 g/cm³", "Neighbours: Cs has 8 Se (2 at 3.59, 2 at 3.73 and 4 at 3.78 Å). Y has 6 Se (4 at 2.90 and 2 at 2.92 Å) [YSe₆ octahedron, angles 85 to 95°]. Hg has 4 Se (2 at 2.61 and 2 at 2.73 Å) [HgSe₄ tetrahedron, angles 101 to 125°]. Se1 has 2 Hg at 2.73 Å, 2 Y at 2.92 Å and 2 Cs at 3.59 Å. Se2 has 1 Hg at 2.61 Å, 2 Y at 2.90 Å and 3 Cs (1 at 3.73 and 2 at 3.78 Å). The shortest Y–Hg distance is 3.54 Å and Cs–Hg 3.93 Å.", "Formation energy: −1.262 eV per atom, from bcc Cs (space group Im-3m), hcp Y (space group P6_3/mmc), bcc Hg (space group Im-3m; PBE+D3 puts this form 10 meV per atom lower than α-Hg) and trigonal Se (space group P3_121).", "Magnetism: no moments survive from a start with parallel spins.", "Band gap (PBE+D3): 1.43 eV, direct, at Γ."]}, "run_times": {"this_calculation": ["PBE+D3 single point, 2 runs (12 atoms): 11 s (120 k-points) and 12 s (24 k-points, spin-polarised) on 4 vCPUs (AMD EPYC).", "PBE+D3 relaxation (12 atoms, 24 k-points, 7 steps): 14 s on 4 vCPUs (AMD EPYC).", "PBE+D3 single point with band energies, 2 runs (12 atoms, 48 k-points): 8 s (bands at 4 k-points) and 14 s (bands at 49 k-points) on 4 vCPUs (AMD EPYC).", "s-dftd3, D3 dispersion energies at several volumes (12 atoms): 1 s on 4 vCPUs (Intel Xeon).", "Together these used 4.0 vCPU-minutes."]}}